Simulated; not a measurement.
{"formula": "Al2MoO6", "space_group": "P4_2/mnm", "property": "point defect", "of": {"defect": "interstitial H"}, "method": {"name": "r²SCAN supercell at one k-point, searched from several starting structures in PBEsol, corrected for its size, and set against HSE06's band edges", "program": "VASP 6.6.1, with our DFT code for the band edges and the permittivity, and pydefect 0.10.1 for the correction"}, "notes": ["Charges from +1 to −1 were calculated, in a supercell of 90 atoms whose images lie 9.7 Å apart. There, at one mean-value k-point, away from Γ, VASP relaxed eleven defect structures with PBEsol, and then, with r²SCAN, the best at each charge that the defect held. A relaxation stops, often at its first step in the second functional, once it is predicted to gain under 4 meV more in the first or 8 meV in the second, and that gain is counted. One that runs out of steps may have up to 50 meV left. The size correction (after Kumagai and Oba) uses a static permittivity of 25.", "Only its likeliest places were calculated, so a lower one may have been missed. Only the nearest neighbours are listed, so longer bonds may be left out.", "The remaining notes are on the crystal's structure and ground state.", "The gap in r²SCAN is typically 20 to 30% too narrow, by our tests."], "values": {"host_band_gap_eV": 2.21, "stable_charges": [1, 0], "further_charges_may_be_stable": true, "transition_levels": [{"charges": "+1/0", "above_valence_band_eV": 1.75, "below_conduction_band_eV": 0.46, "kind": "electron localised at the defect"}], "formation_energy_with_fermi_level_at_valence_band_top_eV": {"+1": -1.79, "0": -0.04}, "formation_energy_with_fermi_level_in_mid_gap_eV": -0.68, "growth_for_these_energies": {"favours_the_defect": "most", "chemical_potentials_from_elements_at_0_K_eV": {"H": -0.71}, "in_equilibrium_with": ["H₂ gas at 1000 K and 1 bar"]}, "unpaired_electrons": {"+1": 0, "0": 1}, "capture_of_a_carrier": {"charge_before": 0, "captures": "hole", "zero_phonon_line_eV": 1.75, "relaxation_energy_eV": 0.85, "mean_phonon_energy_meV": 80, "huang_rhys_factor": 10.7, "classical_barrier_to_nonradiative_capture_eV": 0.24, "emission_peak_if_radiative_eV": 0.9, "emission_width_at_300_K_eV": 0.64}}, "structure": {"cell": {"a": 4.487, "c": 8.572}, "sites": [["Al", "4e", 0, 0, 0.336], ["Mo", "2a", 0, 0, 0], ["O", "4f", 0.305, 0.305, 0], ["O", "8j", 0.3019, 0.3019, 0.3338]], "relaxed_in": "r²SCAN", "starting_structure": "a calculated one from the Alexandria database"}, "ground_state": {"method": "r²SCAN", "program": "our DFT code", "energy_above_hull_meV_per_atom": 60, "magnetic_order": "none"}, "notes_on_the_results": {"notes": ["Aligned by the mean electrostatic potential, HSE06's valence-band top lies 0.77 eV below r²SCAN's, and its conduction-band bottom 0.22 eV above r²SCAN's, whose gap is 1.22 eV with the supercell's settings. Unless it is said below, a deep level stays put while those edges move, so its depth changes by that edge's shift.", "At the level (+1/0) the electron is localised on a single Mo (one with 6 O neighbours). Its energy is taken from the orbital that it fills, in the distorted cell with that orbital empty, since r²SCAN would spread it out, and moves with the conduction-band bottom from r²SCAN to HSE06. It isn't known whether the defect can turn negative, since no starting structure put a second electron into the first one's distortion.", "At a charge of +1, it has 1 O at 0.99 Å. At a charge of 0 the defect has the localised electron. 75% of its orbital is on one Mo. The Mo's 6 bonds to O, of 1.78 to 2.24 Å, change by between −0.06 and +0.10 Å.", "At a charge of 0 the defect can capture a hole from the valence-band top, which frees 1.75 eV. The atoms then move, by 1.7 amu^½ Å in mass-weighted distance, and give 0.85 eV to phonons, so the emission peaks at 0.90 eV. Of that relaxation, 0.28 eV is the correction for the cell's size, mostly for the ions' polarisation beyond it. The motion and its forces are only those within the cell. By the forces that set off that motion, the phonons' mean energy is 80 meV, and so the Huang–Rhys factor is 11. That makes the band 0.61 eV wide at half its height in the cold, and 0.64 eV at 300 K. The two states' parabolas cross 0.24 eV up, which is the classical barrier to capture without light. Any error in HSE06's gap passes into these energies. Stiff modes rule the phonons' mean energy, so the Huang–Rhys factor is a lower bound. The hole is taken from its band's edge, though by this method it first traps itself in this crystal, by 0.21 eV, which would lower the zero-phonon line by as much. In our tests in GaN, this method's emission peaks were 0.15 to 0.9 eV too low.", "By this method an electron also traps itself in the perfect crystal, by 0.27 eV, so no more than the rest of its depth binds it to the defect.", "H₂ is taken as no richer than at 1000 K and 1 bar, and all else is at 0 K. Steam and hydrogen's other gaseous compounds are counted only as solids at 0 K, so in a crystal that hydrogen reduces easily the true formation energy is higher. With the Fermi level less than 1.79 eV above the valence-band top its energy is below zero, so it would form until it had pushed the Fermi level back. When neutral it costs about nothing, so it mixes freely with the host."], "on_the_method": {"known_error": "This sort of defect wasn't checked systematically, but donors' levels deeper than 0.1 eV were 0.4 eV from measured ones on average, and anion vacancies' 0.6 eV; formation energies were 0.5 eV off for Schottky and Frenkel pairs, nearly all in halides, and a like calculation of neutral oxygen vacancies was 0.8 eV off."}}, "run_times": {"this_property": ["Our DFT code, r²SCAN single point (18 atoms, 75 k-points): 9 s on 4 vCPUs (AMD EPYC).", "Our DFT code, HSE06 single point (18 atoms, 108 k-points): 31 s on 16 vCPUs (AMD EPYC).", "Our DFT code, r²SCAN single point with band energies (18 atoms, 128 k-points, bands at 4 k-points): 13 s on 4 vCPUs (Intel Xeon Platinum 8375C).", "Our DFT code, r²SCAN DFPT Γ-point phonons, permittivity and Born charges with their ground state (18 atoms, 128 k-points, further k-points of its own for the field's response): 5 s on one H100 GPU.", "pydefect, finite-size charge corrections, 15 runs: 2 to 4 s each on 4 vCPUs (AMD EPYC), summing to 35 s.", "Its runs, timed or not, include those on the perfect crystal, and any on an element, but not those behind its hull of competing phases."]}}